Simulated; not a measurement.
{"subject": "A step of wet etching: the Si–H bond of SiH₂F–H, attacked in water by H₂O₂, as an oxidant, with 3 further water molecules", "context": "The molecule can be a dissolved product of etching. The etchant is met in peroxide baths. Clusters and etchants are crossed systematically, so this needn't be a workable etch, and one step's rate isn't a film's etch rate.", "cluster_smiles": "F[SiH2:1][H:2]", "etchant_smiles": "[OH:3][OH:4]", "numbered_atoms": "1 is the centre, 2 leaves it, and 3 or an atom like it attacks, and parts from 4. Protons on N, O, S and halogens are free to move, so the names are of the starting forms.", "total_charge": 0, "method": {"search": "A learned potential (OrbMol-v2), with a correction for the solvent that we fitted to DFT, searched at random for the complexes, intermediates and saddles, with protons passing directly or by way of the other molecules. It kept only paths on which the named etchant breaks the named bond, though a water may bind the centre too, and which leave the cluster's other bonds whole. So an attack by another of the molecules, on another bond or on a capping group may be faster. Most of that search ran on a quicker network that we taught to copy the potential, which then refined the lowest. All structures are closed shells, so no path by way of radicals, or of the solid's own electrons and holes, was searched.", "structures_and_vibrations": "B3LYP-D4 in PySCF, in a C-PCM continuum of water with SMD's radii (but at least 2 Å for metals), then converged the lowest candidates, followed each saddle downhill to both its ends by relaxations in short steps, and gave the vibrations, by differences of its forces. Its basis is def2-SVP on H to F, and def2-TZVP on heavier atoms without the main groups' f functions, with diffuse functions on N, chalcogens and halogens. Every structure, vibration and energy here is from DFT or beyond. ", "energies": "Final energies are single points by PySCF, in the def2-TZVPD basis with density fitting, in SMD's continuum of water at 25 °C, with SMD18's radii for Br and I and at least 2 Å for each metal. Elements past Kr have def2's scalar-relativistic core potentials, and there is no other relativity, no spin–orbit coupling and no counterpoise correction. The second continuum is C-PCM, with 1.2 times the van der Waals radii (1.32 Å for H, and at least 2.4 Å for metals) and no surface tensions. The values in a vacuum are on the same structures. There most ions with two or more negative charges don't bind their last electrons, which only the basis holds in. CCSD(T) is a composite estimate of its basis limit in a vacuum, with ωB97M-V's solvation energy added: Hartree–Fock in quadruple zeta, MP2's correlation extrapolated from triple and quadruple zeta (both by PySCF), and Psi4's DLPNO-CCSD(T) less its local MP2 in triple zeta, with its normal cut-offs, but for a tight one on pairs and looser ones on triples. The bases are jun-cc-pV(n+d)Z for H, B to F and Al to Cl, cc-pwCVnZ for the d block, and aug-cc-pwCVnZ less its highest diffuse shell for the heavier p block, with core potentials from Cu on. The d block's outer cores and the heavier p block's d shells are correlated, and other cores are frozen. On 14 small reactions of ours, the local approximation was 0.014 eV (0.6% of their mean size) from canonical CCSD(T) on average, and at most 0.04 eV (3%), and bound every complex a little too weakly.", "charges_and_bond_orders": "Charges, Wiberg's bond orders (both in intrinsic atomic orbitals) and frontier levels are ωB97M-V's in SMD. Atoms are numbered by their lines in that point's own structure, and angles are in degrees.", "free_energies": "A free energy adds to each method's energy the zero-point and thermal terms of a rigid rotor and harmonic oscillator, with Grimme's free-rotor entropy for soft modes, at 1 mol/L. Each state is the lowest arrangement that was found for it, with no symmetry number or entropy of conformers, so values are for one bond. Changes of conformer and of hydrogen bonds, the moves of protons away from an intermediate's centre or within the reactants' and products' complexes, and a metal's uptake of water are all taken to be fast.", "barriers_and_rates": "The barrier is the largest rise in free energy along the path, from the separate reactants, their complex, or any intermediate that is reached before that rise's top. B3LYP-D4, with estimated thermal terms, judges which minima off the path are so reached. But where such a minimum seemed deep enough to raise the barrier, and its way in lay within about 30 kJ/mol of that top, ωB97M-V at 25 °C settles it for all methods. Every method's barrier is along the path that is lowest by ωB97M-V, which needn't be its own lowest. Rates are Eyring's, with no tunnelling or recrossing. The continuum is that of pure water at 25 °C at every temperature, which is a rough stand-in for a hot or concentrated bath, and its own entropy is counted in the energy. Bringing molecules together costs a gas's entropy here, so a barrier from the separate reactants probably grows too fast with temperature, by roughly 15 kJ/mol in 100 K, and these rates give no reliable activation energy."}, "known_errors": "These calculations missed their check against measurements, in every method. On 31 measured rates of molecules in water, ωB97M-V's barriers are 13 kJ/mol (17%) off on average, which is over a hundredfold in rate. It orders 49 of 53 clearly different pairs of molecules' rates rightly, but its differences are about as far off as the measured ones are large. Against 19 etch rates of Si, Ge and their compounds, each taken as one site's barrier, it's 27 kJ/mol (30%) off, and orders only 16 of 21 clear pairs rightly, so it doesn't predict selectivities. Its 22 activation energies are 30 kJ/mol (51%) too low on average. No molecule tested an oxidation, fluoride's attack on Si, or any bond of Si or Ge but Si–O, and nothing tested HfO₂, ZrO₂, a low-k film or any III–V compound but AlN. For Si–Si and Si–H bonds, ωB97M-V's barriers are 4 kJ/mol (5%) off on average against five etch rates of silicon, in baths with no oxidant. In our oxidations by peroxides, ωB97M-V is on average 14 kJ/mol (about 12% of the barrier) above CCSD(T) at 100 highest saddles whose O–O is over 1.7 Å, by up to 49, but on average level with it at 292 shorter ones. So a barrier with a long O–O is probably too high, and its choice between two mechanisms with unlike O–O lengths is unreliable. The products' complex is the lowest oxidised form that was found, which may lie further steps beyond the last saddle. In our own tests, three new searches in place of the one, with an earlier and less thorough way of following them up, moved 102 barriers by 4 kJ/mol (6%) on average, 13 of them by over 10, and by at most 26. Converging and vibrating the structures again in a triple-zeta basis on every atom moved 21 smaller cases' barriers by 1.2 kJ/mol (1.4%) on average, and by at most 4. The forces leave out the grid's response. Adding it, on a finer grid, moved 34 structures' free energies by 0.3 kJ/mol on average (0.4% of a typical barrier), and by at most 3.", "separate_reactants": {"about": "The zero of every level is the cluster alone at 1 mol/L, and the etchant together with its waters at 1 mol/L, each in the continuum.", "cluster": {"centre": "Si2", "centre's_charge": 1.12, "centre's_neighbours": [{"atoms": "Si2–H3", "group": "H, which leaves", "length_ang": 1.477, "bond_order": 0.92, "charge": -0.17}, {"atoms": "Si2–F1", "group": "F", "length_ang": 1.632, "bond_order": 0.61, "charge": -0.6, "hydrogen_bonds_accepted": 0, "angle_from_the_leaving_atom": 107}, {"atoms": "Si2–H4", "group": "H", "length_ang": 1.477, "bond_order": 0.92, "charge": -0.17, "angle_from_the_leaving_atom": 112}, {"atoms": "Si2–H5", "group": "H", "length_ang": 1.477, "bond_order": 0.92, "charge": -0.17, "angle_from_the_leaving_atom": 112}], "highest_filled_eV": -11.943, "lowest_empty_eV": 1.063}, "etchant_with_its_waters": {"molecules": "H₂O₂ + 3 H₂O", "highest_filled_eV": -10.452}}, "mechanism": "oxidation in several steps", "lowest_path_found": [{"point": "the reactants' complex", "molecules": "SiH₃F + H₂O₂ + 3 H₂O", "free_energy_at_25_C_kJ_per_mol": {"ωB97M-V": 22.8, "PBE0-D3(BJ)": 23.8, "r²SCAN-D4": 23.5, "LC-ωPBE-D3(BJ)": 24.1, "CCSD(T)": 27.5, "ωB97M-V in C-PCM": 25.2}, "energy_without_thermal_terms_by_ωB97M-V_kJ_per_mol": -23.2, "centre": "Si2", "centre's_charge": 1.07, "centre's_neighbours": [{"atoms": "Si2–H3", "group": "H, which leaves", "length_ang": 1.474, "bond_order": 0.92, "charge": -0.18}, {"atoms": "Si2–F1", "group": "F", "length_ang": 1.661, "bond_order": 0.55, "charge": -0.63, "hydrogen_bonds_accepted": 0, "angle_from_the_leaving_atom": 102}, {"atoms": "Si2–H9", "group": "H", "length_ang": 1.475, "bond_order": 0.92, "charge": -0.18, "angle_from_the_leaving_atom": 116}, {"atoms": "Si2–H10", "group": "H", "length_ang": 1.474, "bond_order": 0.92, "charge": -0.18, "angle_from_the_leaving_atom": 116}]}, {"point": "held point 1", "what": "No lower saddle was found for this part, in which Si2–O5 forms. In its place this is the structure relaxed with Si2–O4 held apart, from which DFT falls to this part's other end when it's let go. But that descent doesn't close the held bond, and stops with those atoms still 3.10 Å apart.", "force_left_on_that_bond_eV_per_ang": 0.11, "free_energy_at_25_C_kJ_per_mol": {"ωB97M-V": 22.1, "PBE0-D3(BJ)": 23.6, "r²SCAN-D4": 20.5, "LC-ωPBE-D3(BJ)": 24.6, "CCSD(T)": 27.1, "ωB97M-V in C-PCM": 21.0}, "energy_without_thermal_terms_by_ωB97M-V_kJ_per_mol": -19.7, "note": "By ωB97M-V, with the thermal terms, it lies under a neighbouring minimum, and so is no barrier from that side.", "centre": "Si2", "centre's_charge": 1.08, "centre's_neighbours": [{"atoms": "Si2–H3", "group": "H, which leaves", "length_ang": 1.475, "bond_order": 0.92, "charge": -0.18}, {"atoms": "Si2–F1", "group": "F", "length_ang": 1.656, "bond_order": 0.56, "charge": -0.63, "hydrogen_bonds_accepted": 0, "angle_from_the_leaving_atom": 103}, {"atoms": "Si2–O4", "group": "OH(O)", "length_ang": 3.366, "bond_order": 0, "charge": -0.42, "hydrogen_bonds_accepted": 1, "angle_from_the_leaving_atom": 66}, {"atoms": "Si2–H9", "group": "H", "length_ang": 1.475, "bond_order": 0.91, "charge": -0.18, "angle_from_the_leaving_atom": 115}, {"atoms": "Si2–H10", "group": "H", "length_ang": 1.474, "bond_order": 0.92, "charge": -0.18, "angle_from_the_leaving_atom": 115}]}, {"point": "intermediate 1", "what": "an adduct", "molecules": "SiH₅O₂F + 3 H₂O", "free_energy_at_25_C_kJ_per_mol": {"ωB97M-V": 16.6, "PBE0-D3(BJ)": 15.9, "r²SCAN-D4": 14.4, "LC-ωPBE-D3(BJ)": 17.5, "CCSD(T)": 23.8, "ωB97M-V in C-PCM": 16.6}, "energy_without_thermal_terms_by_ωB97M-V_kJ_per_mol": -28.2, "centre": "Si2", "centre's_charge": 1.07, "centre's_neighbours": [{"atoms": "Si2–H3", "group": "H, which leaves", "length_ang": 1.474, "bond_order": 0.91, "charge": -0.19}, {"atoms": "Si2–F1", "group": "F", "length_ang": 1.673, "bond_order": 0.53, "charge": -0.64, "hydrogen_bonds_accepted": 0, "angle_from_the_leaving_atom": 100}, {"atoms": "Si2–O5", "group": "OH(O)", "length_ang": 2.288, "bond_order": 0.21, "charge": -0.39, "hydrogen_bonds_accepted": 0, "angle_from_the_leaving_atom": 83}, {"atoms": "Si2–H9", "group": "H", "length_ang": 1.474, "bond_order": 0.92, "charge": -0.18, "angle_from_the_leaving_atom": 116}, {"atoms": "Si2–H10", "group": "H", "length_ang": 1.477, "bond_order": 0.91, "charge": -0.19, "angle_from_the_leaving_atom": 117}]}, {"point": "saddle 1", "what": "Between the two ends of its descents, H11 moves from O4 to O7 and H16 moves from O7 to O8.", "unstable_mode_per_cm": "478i", "that_mode_mostly_changes": ["O7–H16", "O8–H16"], "free_energy_at_25_C_kJ_per_mol": {"ωB97M-V": 48.2, "PBE0-D3(BJ)": 39.3, "r²SCAN-D4": 30.6, "LC-ωPBE-D3(BJ)": 44.5, "CCSD(T)": 62.7, "ωB97M-V in C-PCM": 56.1}, "energy_without_thermal_terms_by_ωB97M-V_kJ_per_mol": 3.1, "centre": "Si2", "centre's_charge": 1.07, "centre's_neighbours": [{"atoms": "Si2–H3", "group": "H, which leaves", "length_ang": 1.491, "bond_order": 0.87, "charge": -0.22}, {"atoms": "Si2–F1", "group": "F", "length_ang": 1.735, "bond_order": 0.45, "charge": -0.68, "hydrogen_bonds_accepted": 0, "angle_from_the_leaving_atom": 93}, {"atoms": "Si2–O4", "group": "O(O)", "length_ang": 1.909, "bond_order": 0.41, "charge": -0.49, "hydrogen_bonds_accepted": 2, "angle_from_the_leaving_atom": 82}, {"atoms": "Si2–H9", "group": "H", "length_ang": 1.488, "bond_order": 0.89, "charge": -0.22, "angle_from_the_leaving_atom": 121}, {"atoms": "Si2–H10", "group": "H", "length_ang": 1.486, "bond_order": 0.9, "charge": -0.22, "angle_from_the_leaving_atom": 121}], "other_changing_bonds": [{"atoms": "O7–H11", "length_ang": 1.021, "bond_order": 0.67}, {"atoms": "O7–H16", "length_ang": 1.251, "bond_order": 0.38}, {"atoms": "O8–H16", "length_ang": 1.172, "bond_order": 0.46}]}, {"point": "intermediate 2", "what": "an adduct", "molecules": "SiH₄O₂F⁻ + H₃O⁺ + 2 H₂O", "free_energy_at_25_C_kJ_per_mol": {"ωB97M-V": 39.5, "PBE0-D3(BJ)": 34.2, "r²SCAN-D4": 27.4, "LC-ωPBE-D3(BJ)": 37.6, "CCSD(T)": 51.0, "ωB97M-V in C-PCM": 44.7}, "energy_without_thermal_terms_by_ωB97M-V_kJ_per_mol": -4.0, "centre": "Si2", "centre's_charge": 1.07, "centre's_neighbours": [{"atoms": "Si2–H3", "group": "H, which leaves", "length_ang": 1.489, "bond_order": 0.88, "charge": -0.22}, {"atoms": "Si2–F1", "group": "F", "length_ang": 1.726, "bond_order": 0.46, "charge": -0.68, "hydrogen_bonds_accepted": 0, "angle_from_the_leaving_atom": 94}, {"atoms": "Si2–O4", "group": "O(O)", "length_ang": 1.945, "bond_order": 0.39, "charge": -0.48, "hydrogen_bonds_accepted": 1, "angle_from_the_leaving_atom": 81}, {"atoms": "Si2–H9", "group": "H", "length_ang": 1.485, "bond_order": 0.9, "charge": -0.22, "angle_from_the_leaving_atom": 120}, {"atoms": "Si2–H10", "group": "H", "length_ang": 1.484, "bond_order": 0.9, "charge": -0.21, "angle_from_the_leaving_atom": 121}], "imaginary_modes_counted_as_real_per_cm": ["66i"]}, {"point": "saddle 2", "what": "Between the two ends of its descents, Si2–O5 forms, H3–O4 forms, Si2–H3 breaks and O4–O5 breaks.", "unstable_mode_per_cm": "628i", "that_mode_mostly_changes": ["H3–O4", "O4–O5"], "free_energy_at_25_C_kJ_per_mol": {"ωB97M-V": 101.3, "PBE0-D3(BJ)": 86.4, "r²SCAN-D4": 57.0, "LC-ωPBE-D3(BJ)": 119.6, "CCSD(T)": 106.2, "ωB97M-V in C-PCM": 101.4}, "energy_without_thermal_terms_by_ωB97M-V_kJ_per_mol": 55.6, "centre": "Si2", "centre's_charge": 1.2, "centre's_neighbours": [{"atoms": "Si2–H3", "group": "H, which leaves", "length_ang": 1.563, "bond_order": 0.63, "charge": -0.13}, {"atoms": "Si2–F1", "group": "F", "length_ang": 1.7, "bond_order": 0.48, "charge": -0.66, "hydrogen_bonds_accepted": 0, "angle_from_the_leaving_atom": 91}, {"atoms": "Si2–O4", "group": "O(O)", "length_ang": 1.767, "bond_order": 0.55, "charge": -0.55, "hydrogen_bonds_accepted": 0, "angle_from_the_leaving_atom": 61}, {"atoms": "Si2–O5", "group": "OH₂(O)", "length_ang": 2.928, "bond_order": 0.06, "charge": -0.46, "hydrogen_bonds_accepted": 0, "angle_from_the_leaving_atom": 93}, {"atoms": "Si2–H9", "group": "H", "length_ang": 1.485, "bond_order": 0.88, "charge": -0.23, "angle_from_the_leaving_atom": 122}, {"atoms": "Si2–H10", "group": "H", "length_ang": 1.485, "bond_order": 0.88, "charge": -0.23, "angle_from_the_leaving_atom": 122}], "other_changing_bonds": [{"atoms": "H3–O4", "length_ang": 1.711, "bond_order": 0.22}, {"atoms": "O4–O5", "length_ang": 1.689, "bond_order": 0.67}]}, {"point": "the products' complex", "molecules": "SiH₃OF + 4 H₂O", "free_energy_at_25_C_kJ_per_mol": {"ωB97M-V": -430.9, "PBE0-D3(BJ)": -429.8, "r²SCAN-D4": -433.8, "LC-ωPBE-D3(BJ)": -430.6, "CCSD(T)": -438.9, "ωB97M-V in C-PCM": -431.4}, "energy_without_thermal_terms_by_ωB97M-V_kJ_per_mol": -479.3, "centre": "Si2", "centre's_charge": 1.45, "centre's_neighbours": [{"atoms": "Si2–H3", "group": "H(O), which leaves", "length_ang": 3.828, "bond_order": 0, "charge": 0.39}, {"atoms": "Si2–F1", "group": "F", "length_ang": 1.634, "bond_order": 0.59, "charge": -0.59, "hydrogen_bonds_accepted": 0}, {"atoms": "Si2–O6", "group": "OH", "length_ang": 1.626, "bond_order": 0.82, "charge": -0.91, "hydrogen_bonds_accepted": 1}, {"atoms": "Si2–H9", "group": "H", "length_ang": 1.472, "bond_order": 0.89, "charge": -0.19}, {"atoms": "Si2–H10", "group": "H", "length_ang": 1.475, "bond_order": 0.88, "charge": -0.2}]}], "barrier": {"at_25_C_kJ_per_mol": {"ωB97M-V": 101.3, "PBE0-D3(BJ)": 86.4, "r²SCAN-D4": 57.0, "LC-ωPBE-D3(BJ)": 119.6, "CCSD(T)": 106.2, "ωB97M-V in C-PCM": 101.4}, "range_over_the_methods_kJ_per_mol": 62.6, "that_range_as_percent_of_ωB97M-V's_barrier": 62, "by_ωB97M-V_it_runs": "from the separate reactants to saddle 2", "its_parts_by_ωB97M-V_kJ_per_mol": {"energy_in_a_vacuum": 74.7, "the_continuum": -19.1, "zero_point_energy": 1.3, "thermal_enthalpy": -1.1, "minus_T_times_entropy": 45.4}, "the_same_rise_by_the_structures'_B3LYP-D4_kJ_per_mol": 88.7}, "rates": [{"celsius": 25, "barrier_by_ωB97M-V_kJ_per_mol": 101.3, "log10_of_the_rate_per_second_with_1_mol_per_L_of_etchant": {"ωB97M-V": -4.9, "PBE0-D3(BJ)": -2.3, "r²SCAN-D4": 2.8, "LC-ωPBE-D3(BJ)": -8.2, "CCSD(T)": -5.8, "ωB97M-V in C-PCM": -5.0}, "log10_of_the_dilute_rate_constant_from_the_separate_reactants_by_ωB97M-V_L_per_mol_s": -4.9}, {"celsius": 80, "barrier_by_ωB97M-V_kJ_per_mol": 110.0, "log10_of_the_rate_per_second_with_1_mol_per_L_of_etchant": {"ωB97M-V": -3.4, "PBE0-D3(BJ)": -1.2, "r²SCAN-D4": 3.1, "LC-ωPBE-D3(BJ)": -6.1, "CCSD(T)": -4.1, "ωB97M-V in C-PCM": -3.4}}], "another_path": {"mechanism": "oxidation in several steps", "points": ["the reactants' complex", "held point 1", "intermediate 1", {"point": "saddle 3", "what": "Between the two ends of its descents, H3–O4 forms, Si2–H3 breaks, O4–O5 breaks, H12 moves from O7 to O5, H14 moves from O4 to O6, H16 moves from O6 to O8 and H18 moves from O8 to O7.", "unstable_mode_per_cm": "624i", "that_mode_mostly_changes": ["H3–O4", "O4–O5"], "free_energy_at_25_C_kJ_per_mol": {"ωB97M-V": 106.0, "PBE0-D3(BJ)": 89.3, "r²SCAN-D4": 60.4, "LC-ωPBE-D3(BJ)": 121.8, "CCSD(T)": 113.2, "ωB97M-V in C-PCM": 108.1}, "energy_without_thermal_terms_by_ωB97M-V_kJ_per_mol": 62.3, "centre": "Si2", "centre's_charge": 1.19, "centre's_neighbours": [{"atoms": "Si2–H3", "group": "H, which leaves", "length_ang": 1.555, "bond_order": 0.64, "charge": -0.13}, {"atoms": "Si2–F1", "group": "F", "length_ang": 1.695, "bond_order": 0.49, "charge": -0.65, "hydrogen_bonds_accepted": 0, "angle_from_the_leaving_atom": 92}, {"atoms": "Si2–O4", "group": "O(O)", "length_ang": 1.791, "bond_order": 0.52, "charge": -0.51, "hydrogen_bonds_accepted": 1, "angle_from_the_leaving_atom": 62}, {"atoms": "Si2–H9", "group": "H", "length_ang": 1.483, "bond_order": 0.89, "charge": -0.22, "angle_from_the_leaving_atom": 121}, {"atoms": "Si2–H10", "group": "H", "length_ang": 1.483, "bond_order": 0.88, "charge": -0.22, "angle_from_the_leaving_atom": 121}], "other_changing_bonds": [{"atoms": "H3–O4", "length_ang": 1.73, "bond_order": 0.2}, {"atoms": "O4–O5", "length_ang": 1.674, "bond_order": 0.68}, {"atoms": "O5–H12", "length_ang": 1.07, "bond_order": 0.58}, {"atoms": "O7–H12", "length_ang": 1.418, "bond_order": 0.26}]}, "the products' complex"], "barrier_at_25_C_kJ_per_mol": {"ωB97M-V": 106.0, "PBE0-D3(BJ)": 89.3, "r²SCAN-D4": 60.4, "LC-ωPBE-D3(BJ)": 121.8, "CCSD(T)": 113.2, "ωB97M-V in C-PCM": 108.1}}, "net_reaction": {"about": "That bond's reaction with the neutral reagent, between separate molecules in the continuum with no explicit water, each at 1 mol/L but for water, which is pure. The path's own products may differ from these, as by taking up water. Against eight measured equilibria, ωB97M-V's net reactions are 28 kJ/mol (109%) too favourable for the four in which HF replaces a borate's OH, and 6 (47%) off on average for the rest.", "smiles": "F[SiH3] + OO >> O + O[SiH2]F", "free_energy_at_25_C_kJ_per_mol": {"ωB97M-V": -443.2, "PBE0-D3(BJ)": -437.0, "r²SCAN-D4": -440.3, "LC-ωPBE-D3(BJ)": -443.3, "CCSD(T)": -455.1, "ωB97M-V in C-PCM": -440.9}, "energy_without_thermal_terms_by_ωB97M-V_kJ_per_mol": -460.8}, "starts_in_the_search": 8576, "series": ["Si–H, with H or F on the centre, in which what changes is the number of F groups on the centre", "SiH₂F–H with each etchant"], "structures_ang": {"the separate cluster": ["F 0.421 0.826 1.262", "Si -0.018 -0.035 -0.053", "H 1.134 -0.027 -0.979", "H -0.341 -1.401 0.409", "H -1.196 0.637 -0.639"], "the reactants' complex": ["F 0.283 -3.610 -1.478", "Si 0.724 -2.110 -0.916", "H 1.676 -2.449 0.157", "O -0.358 1.085 2.648", "O 0.357 -0.162 2.510", "O 1.335 0.113 -0.012", "O -0.433 1.817 -1.204", "O -2.213 0.813 0.700", "H 1.313 -1.489 -2.117", "H -0.567 -1.550 -0.480", "H -1.104 0.981 1.993", "H 0.789 0.799 -0.470", "H 0.812 -0.054 1.634", "H 2.260 0.365 -0.155", "H -0.293 2.774 -1.125", "H -0.582 1.659 -2.150", "H -2.335 -0.130 0.509", "H -1.665 1.149 -0.044"], "held point 1": ["F 0.870 1.995 -3.845", "Si 0.374 1.453 -2.361", "H 1.368 0.411 -2.044", "O 0.479 0.593 0.892", "O -0.497 0.621 -0.168", "O -0.841 -1.992 -0.567", "O -1.018 0.844 3.092", "O 1.597 -1.971 0.713", "H -0.990 0.959 -2.632", "H 0.453 2.663 -1.523", "H -0.087 0.692 1.711", "H -0.709 -0.352 -0.307", "H -1.517 -2.412 -0.013", "H 0.021 -2.219 -0.143", "H -1.620 0.090 3.200", "H -1.602 1.618 3.052", "H 2.361 -1.968 0.116", "H 1.358 -1.024 0.828"], "intermediate 1": ["F -0.162 -3.422 -1.670", "Si 0.008 -2.367 -0.384", "H -0.620 -1.159 -0.948", "O -0.781 -0.404 2.039", "O 0.369 -0.991 1.409", "O 1.876 1.050 0.772", "O 0.308 1.939 -1.322", "O -1.889 1.189 0.200", "H -0.763 -3.079 0.653", "H 1.479 -2.353 -0.250", "H -1.202 0.150 1.316", "H 1.376 1.449 0.021", "H 0.977 -0.204 1.212", "H 1.898 1.736 1.457", "H 0.357 2.866 -1.605", "H 0.448 1.419 -2.130", "H -2.517 0.714 -0.366", "H -1.162 1.467 -0.403"], "saddle 1": ["F 1.116 -0.028 -3.906", "Si 1.073 0.038 -2.172", "H -0.414 -0.059 -2.136", "O 0.844 0.079 -0.278", "O 2.104 0.208 0.424", "O -0.606 -1.802 1.034", "O -0.726 1.772 0.887", "O -2.047 0.095 2.022", "H 1.926 -1.172 -2.019", "H 1.749 1.360 -2.116", "H -0.080 1.174 0.370", "H -1.067 -2.376 0.403", "H 2.355 -0.719 0.587", "H -0.041 -1.197 0.483", "H -1.251 2.256 0.227", "H -1.454 0.962 1.503", "H -1.926 0.151 2.985", "H -1.554 -0.743 1.702"], "intermediate 2": ["F 0.619 1.309 3.491", "Si 0.032 0.289 2.227", "H 1.338 -0.403 2.051", "O -0.476 -0.950 0.817", "O -1.844 -0.721 0.397", "O 2.273 1.341 -1.124", "O -1.612 -0.173 -2.380", "O 0.716 -0.757 -1.316", "H -0.329 1.419 1.333", "H -1.044 -0.302 3.060", "H -1.944 -0.378 -1.479", "H -2.280 -1.555 0.647", "H 1.325 0.049 -1.262", "H 1.913 1.947 -0.456", "H -0.053 -0.519 -1.920", "H 3.156 1.107 -0.795", "H -2.015 -0.838 -2.960", "H 0.226 -0.863 -0.330"], "saddle 2": ["F 1.468 3.626 2.879", "Si 0.758 2.554 1.766", "H 1.330 1.322 2.540", "O 0.411 0.935 1.150", "O -0.529 0.867 -0.252", "O -0.239 -2.781 -1.333", "O 1.080 -0.393 -1.840", "O -1.982 -1.236 0.179", "H -0.639 3.017 1.962", "H 1.429 3.104 0.561", "H -1.151 0.092 -0.019", "H 0.135 0.453 -0.909", "H -1.991 -1.528 1.104", "H 0.291 -3.447 -0.865", "H 1.004 -0.148 -2.775", "H -0.635 -3.258 -2.081", "H 0.676 -1.291 -1.769", "H -1.418 -1.890 -0.298"], "the products' complex": ["F 0.054 -2.243 0.839", "Si 0.632 -2.248 -0.689", "H 0.593 0.736 1.709", "O -0.223 0.449 2.187", "O -2.231 1.324 0.538", "O 0.872 -0.718 -1.183", "O -1.160 0.753 -1.880", "O 1.932 1.161 0.609", "H 1.934 -2.932 -0.629", "H -0.394 -2.945 -1.488", "H -0.248 -0.511 2.048", "H 0.089 -0.146 -1.483", "H -2.393 2.262 0.721", "H -1.522 1.051 1.177", "H -0.877 1.572 -2.315", "H -1.574 1.037 -1.021", "H 2.808 0.905 0.935", "H 1.709 0.493 -0.076"], "saddle 3": ["F -2.029 3.198 -0.934", "Si -1.761 1.650 -0.296", "H -0.755 2.207 0.752", "O -0.990 0.495 0.834", "O -1.405 -1.120 0.687", "O 1.693 0.218 1.590", "O 0.064 -1.953 -1.140", "O 2.557 -1.193 -0.564", "H -3.168 1.360 0.070", "H -1.297 1.021 -1.557", "H -1.077 -1.476 1.534", "H -0.750 -1.476 -0.081", "H 2.947 -0.599 -1.224", "H 0.757 0.384 1.337", "H 2.073 1.097 1.740", "H 2.343 -0.617 0.214", "H -0.215 -1.528 -1.968", "H 1.013 -1.667 -0.994"]}, "run_times": ["search by a learned potential (OrbMol-v2) plus a model of solvation, 2 runs (13 to 18 atoms): 121 to 900 s each on 16 vCPUs (AMD EPYC, Intel Xeon).", "convergence of saddles, with the descents to their ends, by B3LYP-D4 in C-PCM water, in PySCF, 5 runs (18 atoms): 196 to 665 s each on 4 vCPUs (AMD EPYC, Intel Xeon).", "relaxation of the lowest candidates by B3LYP-D4 in C-PCM water, in PySCF, 9 runs (3 to 18 atoms): 16 to 307 s each on 4 vCPUs (AMD EPYC, Intel Xeon).", "vibrations by B3LYP-D4 in C-PCM water, in PySCF, 8 runs (18 atoms): 122 to 236 s each on 16 vCPUs (AMD EPYC).", "search by a learned potential (OrbMol-v2) plus a model of solvation, 4 runs (3 to 6 atoms): 10 to 99 s each on 4 vCPUs (AMD EPYC).", "vibrations by B3LYP-D4 in C-PCM water, in PySCF, 5 runs (3 to 13 atoms): 7 to 184 s each on 4 vCPUs (AMD EPYC, Intel Xeon).", "def2-TZVPD single points in PySCF, in four functionals in SMD water, and in ωB97M-V also in C-PCM and a vacuum, 13 runs (3 to 18 atoms): 18 to 322 s each on 4 vCPUs (AMD EPYC, Intel Xeon)."]}